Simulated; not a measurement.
{"formula": "InP", "space_group": "P6_3mc", "property": "dielectric response", "method": {"name": "r²SCAN perturbation theory for the field, and r²SCAN+rVV10 finite displacements for the vibrations, at 0 K", "program": "dft", "known_error": "In our tests against measurements, in r²SCAN, electronic permittivities of main-group and closed-shell compounds were typically 4% too high (65 crystals), and static ones under 20 were 4% off (85, mostly measured at room temperature)."}, "notes": ["In our tests on crystals that have gaps under 1.5 eV and no Pb or Bi, the electronic permittivity was up to 40% off.", "The indices and the reflectance, at normal incidence, hold well below the gap and above the vibrations, and the polarisability is by Clausius and Mossotti's relation. A single permittivity is a mean over directions, and the single index and the reflectance follow from the mean electronic permittivity. The principal indices are listed lowest first, and the birefringence is their spread.", "Tensors have x along a and y in the plane of a and b, and a Born tensor is that of the atom at its site's listed position, with a row for each direction of the field.", "The listed frequencies are harmonic, at Γ and transverse, with each degenerate set given once. Stability away from Γ wasn't calculated.", "The static permittivity is for a cell that keeps its shape, so it leaves out any part from a piezoelectric strain.", "The remaining notes are on the crystal's structure and ground state.", "The gap in r²SCAN+rVV10 is typically 20 to 30% too narrow, by our tests."], "values": {"static_permittivity": 12.0, "electronic_permittivity": 9.27, "ionic_permittivity": 2.74, "refractive_index": 3.04, "principal_refractive_indices": [3.031, 3.031, 3.073], "birefringence": 0.042, "reflectance_below_the_gap": 0.256, "electronic_polarisability_Å3_per_formula_unit": 8.93, "static_permittivity_tensor": [[11.8, 0, 0], [0, 11.8, 0], [0, 0, 12.5]], "electronic_permittivity_tensor": [[9.18, 0, 0], [0, 9.18, 0], [0, 0, 9.44]], "born_charges_e": [{"site": "In", "mean": 2.5, "tensor": [[2.44, 0, 0], [0, 2.44, 0], [0, 0, 2.63]]}, {"site": "P", "mean": -2.5, "tensor": [[-2.44, 0, 0], [0, -2.44, 0], [0, 0, -2.63]]}], "infrared_active_frequencies_cm-1": [298, 302], "permittivity_that_each_adds": [1.02, 1.72], "other_optical_frequencies_cm-1": [52, 165, 302, 337], "highest_polar_longitudinal_frequency_cm-1": 343}, "measured": ["Measured on InP (cubic, F-43m): electronic permittivity 9.52.", "Measured on InP (F-43m): electronic permittivity 9.52 (single crystal, optical value extrapolated to zero energy).", "Measured on InP (zincblende, F-43m): electronic permittivity 9.55.", "Measured on InP (zinc blende, F-43m): highest zone-centre phonon 305 cm⁻¹ (single crystal, 300 K, Raman scattering).", "Measured on InP (zinc blende, F-43m): highest zone-centre phonon 302 cm⁻¹ (confocal micro-Raman).", "Measured on InP (F-43m): refractive index 3.1.", "Measured on InP (F-43m): refractive index 3.1 (approximate).", "Measured on InP (phase not stated): refractive index 3.1 (photonic waveguide material).", "Measured on InP (cubic, F-43m): static permittivity 12.5 (298 K).", "Measured on InP (F-43m): static permittivity 12.4 (300 K).", "Measured on InP (F-43m): zone-centre LO phonon 345 cm⁻¹ (bulk reference value).", "Measured on InP (phase not stated): zone-centre LO phonon 43 meV (6 K, photoluminescence phonon replicas).", "Measured on InP (F-43m): zone-centre LO phonon 349 cm⁻¹."], "structure": {"cell": {"a": 4.154, "c": 6.821}, "sites": [["In", "2b", "1/3", "2/3", 0], ["P", "2b", "1/3", "2/3", 0.3744]], "relaxed_in": "r²SCAN+rVV10", "starting_structure": "a calculated one from the Open Quantum Materials Database"}, "ground_state": {"method": "r²SCAN+rVV10", "program": "dft", "energy_above_hull_meV_per_atom": 0, "magnetic_order": "none"}, "notes_on_the_results": {"notes": ["Of the 2.74 that the ions add to the mean permittivity, 1.72 comes from the vibration at 302 cm⁻¹ (kinetic energy 79% P and 21% In) and 1.02 from that at 298 cm⁻¹ (79% P and 21% In). The polar vibrations' mean frequency, weighted by what each adds and taken over inverse squares, is 301 cm⁻¹.", "The lowest optical vibration's kinetic energy is 82% In and 18% P, and the highest one's 98% P."]}, "run_times": {"this_property": ["r²SCAN+rVV10 finite-difference Γ-point phonons with their ground state (4 atoms, 320 k-points): 39 s on 16 vCPUs (AMD EPYC).", "r²SCAN DFPT permittivity and Born charges with their ground state (4 atoms, 320 k-points, 2,560-point k-mesh for the field's response in a reduced basis): 1.7 min on 4 vCPUs (AMD EPYC).", "Together these used 17 vCPU-minutes."]}}